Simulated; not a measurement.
{"formula": "Te2O3F3", "space_group": "R-3", "property": "effective masses", "method": {"name": "r²SCAN+rVV10 without spin–orbit coupling or phonons, as the bare bands' conductivity masses, averaged over each edge's carriers at 300 K", "program": "The DFT code and BoltzTraP2 26.3.1", "known_error": "We have no test on bands as narrow as its holes', whose masses depend strongly on the functional, and whose real carriers often hop as small polarons, while in our tests the electrons' masses of 12 semiconductors were 8% off HSE06's."}, "notes": ["A carrier's mass is the harmonic mean over directions.", "The distance to the next band is the least at one k-point, among the states within 0.1 eV of the edge.", "Coordinates of k are in the reciprocal axes of the conventional cell.", "The remaining notes are on the crystal's structure and ground state.", "The gap in r²SCAN+rVV10 is typically 20 to 30% too narrow, by our tests."], "caution": "The crystal's structure or ground state is in some doubt; see the notes after the results.", "structure": {"cell": {"a": 10.44, "c": 15.174}, "sites": [["Te", "6c", 0, 0, 0.1663], ["Te", "18f", 0.0379, 0.5019, 0.2455], ["O", "18f", 0.0347, 0.1698, 0.1], ["O", "18f", 0.0535, 0.2554, 0.4633], ["F", "18f", 0.0192, 0.1474, 0.7564], ["F", "18f", 0.0455, 0.3233, 0.9339]], "relaxed_in": "r²SCAN+rVV10", "starting_structure": "a calculated one from the Alexandria database"}, "values": {"electron_mass_mₑ": 1.7, "electron_masses_by_direction_mₑ": {"in the ab plane": 1.7, "along c": 1.6}, "electron_density_of_states_mass_mₑ": 2.1, "effective_density_of_conduction_states_at_300_K_per_cm3": 7.7e+19, "conduction_bottom_at": "zone-boundary point k = (0, 0, 1.5)", "distance_to_the_next_conduction_band_eV": 0.0, "hole_mass_mₑ": 17, "hole_masses_by_direction_mₑ": {"in the ab plane": 14, "along c": 31}, "hole_density_of_states_mass_mₑ": 17, "effective_density_of_valence_states_at_300_K_per_cm3": 1.7e+21, "valence_top_at": "near k = (0.28, 0.44, 0)", "distance_to_the_next_valence_band_eV": 0.03}, "ground_state": {"method": "r²SCAN+rVV10", "program": "dft", "energy_above_hull_meV_per_atom": 75, "magnetic_order": "none"}, "notes_on_the_results": {"notes": ["The remaining notes are on the crystal's structure and ground state.", "The crystal's relaxation moved far from the starting structure."]}, "run_times": {"this_property": ["r²SCAN+rVV10 single point with band energies, 6 runs (32 atoms, 3×3×3 k-mesh): from 6 s (bands at 2 k-points) to 50 s (bands at 173 k-points) on 16 vCPUs, summing to 2.9 min.", "BoltzTraP2, band interpolation and Boltzmann transport (32 atoms, 9 bands, 219 irreducible k-points): 4 s on 4 vCPUs (AMD EPYC).", "Together these used 47 vCPU-minutes."]}}